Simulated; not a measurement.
{"formula": "IrIn4S2", "space_group": "C2/m", "property": "plasma frequency and Fermi velocity", "method": {"name": "r²SCAN+rVV10", "program": "The DFT code and BoltzTraP2 26.3.1", "known_error": "In our tests on 28 metals, its plasma frequencies missed the measured ones by 13% in the median and were mostly too high, most of all in the magnets Fe and FeSn, at 1.7 and 2.6 times the measured."}, "notes": ["BoltzTraP2 interpolated the bands from 1018 irreducible k-points. The sums over the Fermi surface are at 300 K, without spin–orbit coupling. The plasma frequency is Drude's, unscreened. All electrons are taken to have one mean free path λ, which isn't calculated. Correlations that make electrons heavier are left out."], "values": {"plasma_frequency_eV": 2.67, "rms_fermi_velocity_1e5_m_per_s": 6.66, "resistivity_times_mean_free_path_1e-16_ohm_m2": 48.3, "lowest_plasma_frequency_eV": 1.07, "highest_plasma_frequency_eV": 3.49, "resistivity_times_mean_free_path_along_best_axis_1e-16_ohm_m2": 32.3, "resistivity_times_mean_free_path_along_worst_axis_1e-16_ohm_m2": 197}, "structure": {"cell": {"a": 11.706, "b": 3.899, "c": 7.597, "beta": 106.92}, "sites": [["Ir", "2a", 0, 0, 0], ["In", "4i", 0.119, 0, 0.3467], ["In", "4i", 0.3706, 0, 0.0773], ["S", "4i", 0.3516, 0, 0.4174]], "relaxed_in": "r²SCAN+rVV10", "starting_structure": "a calculated one from the Alexandria database"}, "ground_state": {"method": "r²SCAN+rVV10", "program": "dft", "energy_above_hull_meV_per_atom": 67, "magnetic_order": "none"}, "notes_on_the_results": {"notes": ["The plasma frequency is 3.49 eV along b, 2.85 at 4° from a and 1.07 at 4° from the normal to the ab plane, with a root mean square of 2.67. On their own k-mesh, these sums have 0.15 states per eV and atom at the Fermi level.", "The resistivity times λ is 32.3 × 10⁻¹⁶ Ω m² along b, 38.4 at 4° from a and 197 at 4° from the normal to the ab plane, with a harmonic mean of 48.3."]}, "run_times": {"this_property": ["r²SCAN+rVV10 single point with band energies, 5 runs (7 atoms, 288 k-points): from 9 s (bands at 132 k-points) to 18 s (bands at 1,018 k-points) on 16 vCPUs (AMD EPYC), summing to 62 s.", "BoltzTraP2, band interpolation and Boltzmann transport, 3 runs (7 atoms, 3 bands): from 4 s (132 irreducible k-points) to 7 s (1,018 irreducible k-points) on 4 vCPUs (AMD EPYC), summing to 15 s.", "Together these used 18 vCPU-minutes."]}}